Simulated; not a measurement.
{"formula": "Hf6GeSb2", "space_group": "P-62m", "property": "Mössbauer parameters", "of": {"nucleus": "121Sb"}, "method": {"name": "r²SCAN", "program": "dft", "known_error": "In our tests its isomer shifts missed 16 measured ones by 0.5 mm/s on average, and its quadrupole couplings missed 83 measured ones of various elements, three of them Sb's, by 10% in the median."}, "notes": ["The parameters are for atoms at rest. Velocities are for the γ ray of 37.13 keV. The coupling is eQVzz, for the ground level's tabulated quadrupole moment Q of −543 mb (Stone, IAEA, INDC(NDS)-0833, 2021).", "The isomer shift is against InSb, from the density at the nucleus by a straight line that is fitted to the measured shifts of 16 sites. In our tests that line put InSb itself at +0.47 mm/s, and not at zero. How well it ranks similar crystals hasn't been tested.", "Spin–orbit coupling is left out, which can move the gradients at and beside Hf and Sb. In our tests it moved some heavy elements' by next to nothing, and Bi's in Bi₂Se₃ by over half."], "values": {"sites": {"Sb": {"isomer_shift_mm_per_s": 2.61, "quadrupole_coupling_mm_per_s": -0.99, "Vzz_1e21_V_per_m2": 2.25, "asymmetry": 0, "Vzz_axis": "along c"}}}, "structure": {"cell": {"a": 7.474, "c": 3.902}, "sites": [["Hf", "3f", 0.3979, 0, 0], ["Hf", "3g", 0.7558, 0, 0.5], ["Ge", "1a", 0, 0, 0], ["Sb", "2d", "1/3", "2/3", 0.5]], "relaxed_in": "r²SCAN", "starting_structure": "a guess, made by putting other elements into another crystal's structure, and relaxing or resizing it with learned potentials"}, "ground_state": {"method": "r²SCAN", "program": "dft", "energy_above_hull_meV_per_atom": 0, "magnetic_order": "none"}, "notes_on_the_results": {"notes": ["By Löwdin's projections, Sb's valence shell holds 1.40 s and 3.69 p electrons, of which the p orbital along the axis of Vzz holds 1.22 electrons, and the two across it 1.23 each on average. These counts move charge from anions to cations, so they compare only between sites with like neighbours, and to about 0.03 electron. In our tests an imbalance of under 0.2 electron followed the gradient poorly. In a few test crystals an s electron was worth about −19 mm/s of shift, and a p electron +1."]}, "run_times": {"this_property": ["r²SCAN single point with electric field gradients (9 atoms, 2,541 k-points): 29 s on 16 vCPUs (AMD EPYC).", "r²SCAN single point with electric field gradients (9 atoms, 1,296 k-points): 57 s on 4 vCPUs (AMD EPYC).", "r²SCAN single point (9 atoms, 637 k-points): 57 s on 4 vCPUs (AMD EPYC).", "Together these used 15 vCPU-minutes."]}}